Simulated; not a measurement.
{"formula": "Sr3SiP4", "space_group": "Pnma", "property": "Bader charges", "method": {"name": "r²SCAN, with Bader's analysis of the density", "program": "our DFT code", "known_error": "In our tests on over 100 crystals, our DFT code's and VASP's mean charges of an element differed by 0.01 e in the median, and by about 0.3 e at most, in perchlorates, where our DFT code's match a calculation with all the electrons."}, "notes": ["Sites are numbered by element in the order of the structure's list, and are given only where an element's atoms differ by 0.05 e or more.", "A Bader charge is not an oxidation state: in a salt it's usually smaller, and in an alloy it also counts how the atoms share the space.", "Our own script averages the atoms' charges, and gives any maximum of the density on a bond between two like atoms of a non-metal or metalloid to those atoms.", "The remaining notes are on the crystal's structure and ground state.", "The gap in r²SCAN is typically 20 to 30% too narrow, by our tests."], "structure": {"cell": {"a": 8.101, "b": 10.204, "c": 9.522}, "sites": [["Sr", "4c", 0.1668, 0.25, 0.0823], ["Sr", "8d", 0.0408, 0.5482, 0.3106], ["Si", "4c", 0.2705, 0.25, 0.5473], ["P", "4c", 0.0496, 0.25, 0.4073], ["P", "4c", 0.2065, 0.25, 0.7695], ["P", "8d", 0.1247, 0.5461, 0.9676]], "relaxed_in": "r²SCAN", "starting_structure": "a calculated one from the Alexandria database"}, "values": {"mean_charges_e": {"Sr": 1.43, "Si": 1.73, "P": -1.51}, "charges_of_unlike_sites_e": {"P1": -1.82, "P2": -1.84, "P3": -1.18}, "mean_basin_volumes_Å3": {"Sr": 19.7, "Si": 10.5, "P": 31.8}}, "ground_state": {"method": "r²SCAN", "program": "our DFT code", "energy_above_hull_meV_per_atom": 60, "magnetic_order": "none"}, "run_times": {"this_property": ["Our DFT code, r²SCAN single point with Bader charges (32 atoms, 54 k-points): 18 s on 16 vCPUs (AMD EPYC)."]}}